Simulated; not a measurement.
{"material": "amorphous SiO₂/largely crystalline HfO₂ with an oxide layer of Gd", "family": "dipole layers between amorphous silica and largely crystalline hafnia", "design": {"dopant": "Gd", "codopant": null, "share": 50}, "added_cations_1e14_per_cm2": {"Gd": 7.26}, "method": "Learned potentials made this structure. NEP89 quenched the two films, and PET-MAD relaxed them, and then, with every mass set to 25 u, melted the middle of the stack at 5000 K, held it at 3200 K for 4.5 ps, cooled it to 1400 K in 9 ps and then to 100 K, and relaxed it. r²SCAN in VASP at 420 eV (PAW, Γ point, dipole correction) then relaxed it for up to 12 steps, towards 0.12 eV/Å. Atoms tagged 0 stayed where the potentials put them, and those tagged 2 moved as one body. A threshold shift is the vacuum step of a blank, which is the same stack with a layer of HfO₂, less this stack's. The learned potential is poor for open 4f shells, so it melted Y in place of Gd, and only the DFT relaxation tells the two apart. There Gd is trivalent, with its 4f electrons held in the core, so their levels are left out of the gap. Our DFT code has no PAW file of Eu, Gd or Yb with 4f in the core, so VASP calculated these cells. The undoped ones are our DFT code's.", "check_against_measurements": "This method missed its check: for six elements, differences between mean shifts were 0.32 V off, where 0.25 was allowed and predicting no change gives 0.44. That supports a large change's direction, and not its size. The other quantities are unchecked. Measured with Gd alone, in other stacks: about −0.35 V from a cap of unknown dose, though +0.11 V without the gate's silicon overlayer (Caraveo-Frescas et al., Applied Physics Letters, 2012).", "limits": "There is no silicon channel, gate metal or fixed charge, and the layer was put at the interface by hand. The potentials have no explicit long-range electrostatics. PET-MAD's energies favour large dipoles more than r²SCAN's do, so it probably exaggerates differences between layers. The slab's free faces can set its gap. The melt's height is fixed by an assumed volume for each oxide, which the added thickness mostly repeats.", "note": "This is one small glass. Its step scatters from glass to glass by 0.6 to 1.2 V, depending on the layer, so only the mean of many is a prediction. A state's shares are of its weight inside VASP's PAW spheres, and another division would give other shares.", "zero_of_the_shifts": "The blank only adds HfO₂ to HfO₂, which should shift nothing, yet its vacuum step lies 0.26 ± 0.05 V from that of the stack with no layer, for an unknown cause. So the zero of these shifts is unsure by about that much, and those from the blank were mostly more negative than the measured ones.", "threshold_shift_of_all_cells_V": {"mean": -0.396, "standard_error": 0.07, "cells": 127, "mean_from_the_stack_with_no_layer": -0.132}, "r2SCAN": {"vacuum_step_hafnia_less_silica_eV": -1.057, "slab_gap_eV": 3.571, "highest_filled_state_shares": {"O": 0.91, "Si": 0.0, "Hf": 0.0, "Gd": 0.09}, "lowest_empty_state_shares": {"O": 0.24, "Si": 0.0, "Hf": 0.76, "Gd": 0.0}, "threshold_shift_V": 0.309, "largest_force_left_eV_per_angstrom": 0.234, "dopants": {"Gd": {"effective_coordination_number": 5.61, "oxygen_bond_angstrom": 2.317, "share_of_its_oxygens_on_Si": 0.55, "share_of_its_oxygens_on_Hf": 0.52}}, "Si_O_Si_bridges": 41, "oxygens_on_one_Si": 14, "O_O_bonds": 0}, "structure_from_the_learned_potentials": {"cell_angstrom": [10.5, 10.5, 29.0], "elements": "O Si Si O Si Si O O O O O O O O Si Si O Si O O Si O Si O O O O O O O O O Si Si Si Si O Si O O O O O O O O O Si Si Si O O Si O Si Si Si O O Si O Si O O O O O O O O Si O O O O Hf O Hf Hf O O Hf O O Hf O O O O O O O O O Hf O O O O Hf Hf O Hf Hf Hf O O Hf O Hf O O Hf Hf Hf O Hf O Hf Hf O Hf O O O O O O O O O O O O Hf O O Hf O O Hf Hf O O O O Gd O O O Gd Gd Gd O O Gd O O O Gd O O Gd Gd", "tags": "00111101010010011110101010000111100000111001111110000100010111100000100121211221211121122222111212121221122221222221121211111112212111122221121211111111111111111111", "positions_angstrom": [[3.792, 8.636, 7.695], [7.759, 6.128, 5.962], [9.839, 0.994, 9.384], [4.776, 2.435, 12.447], [0.028, 8.666, 8.99], [0.921, 0.937, 11.936], [2.529, 9.743, 5.766], [3.872, 5.399, 9.892], [0.84, 8.974, 7.569], [9.562, 7.351, 8.984], [9.82, 1.981, 8.097], [0.315, 0.647, 6.077], [0.821, 8.474, 10.348], [5.934, 2.507, 5.671], [5.158, 8.145, 8.436], [3.333, 2.621, 11.741], [8.051, 0.584, 12.957], [3.212, 1.088, 9.128], [2.322, 1.557, 12.483], [5.305, 6.587, 8.054], [8.7, 1.773, 12.026], [7.894, 6.068, 7.573], [3.322, 5.564, 11.418], [7.062, 10.428, 5.625], [2.746, 4.123, 11.902], [6.581, 5.103, 5.513], [7.075, 1.338, 7.823], [5.059, 8.904, 5.388], [7.426, 7.683, 5.553], [5.255, 8.434, 10.034], [0.912, 10.01, 12.655], [6.102, 0.519, 10.25], [7.471, 4.156, 10.638], [0.003, 4.905, 6.1], [1.467, 10.311, 6.85], [2.9, 5.617, 5.895], [6.392, 8.9, 7.693], [5.436, 4.038, 5.979], [2.267, 6.643, 12.105], [6.72, 5.305, 11.44], [6.543, 3.095, 9.766], [0.161, 3.307, 5.947], [8.515, 2.015, 5.774], [7.942, 3.221, 12.03], [0.707, 1.04, 10.325], [8.705, 1.438, 10.453], [3.113, 2.369, 10.135], [8.333, 9.465, 13.516], [6.1, 1.657, 9.07], [7.073, 1.446, 6.205], [10.377, 5.223, 7.699], [4.625, 1.343, 8.403], [3.629, 8.592, 6.059], [8.692, 4.824, 9.754], [6.535, 8.962, 6.054], [9.963, 1.967, 6.477], [4.356, 5.309, 8.318], [10.236, 1.947, 12.578], [9.2, 5.596, 5.379], [2.84, 4.193, 15.672], [3.491, 10.336, 10.154], [4.973, 9.93, 10.707], [9.534, 9.975, 8.998], [1.372, 5.433, 5.427], [4.016, 4.548, 5.308], [2.956, 5.472, 7.52], [5.168, 4.098, 7.594], [2.117, 0.875, 7.924], [9.657, 9.027, 14.315], [3.246, 7.139, 5.487], [9.157, 5.873, 8.552], [8.327, 8.457, 12.23], [4.161, 7.493, 23.692], [0.893, 8.57, 19.957], [0.663, 10.307, 23.648], [4.689, 5.123, 18.26], [2.562, 6.288, 18.702], [0.663, 3.687, 22.158], [4.163, 8.939, 22.17], [2.089, 8.106, 14.936], [5.915, 5.102, 21.676], [2.363, 2.872, 18.883], [4.06, 4.703, 14.684], [4.058, 9.048, 20.081], [4.162, 3.686, 22.16], [8.628, 2.963, 18.382], [9.559, 5.051, 16.466], [5.914, 10.352, 21.686], [0.662, 5.052, 23.633], [7.66, 10.306, 23.647], [7.665, 5.053, 23.633], [2.413, 5.101, 21.677], [4.289, 6.613, 16.812], [5.671, 9.083, 17.648], [1.333, 6.324, 20.147], [7.66, 2.249, 23.688], [5.716, 6.496, 19.209], [7.66, 7.493, 23.691], [9.144, 2.289, 15.882], [5.911, 6.348, 23.263], [7.284, 2.83, 16.682], [4.16, 2.247, 23.691], [0.663, 8.94, 22.173], [10.211, 1.348, 17.421], [5.876, 8.35, 19.502], [2.413, 2.572, 21.875], [9.413, 7.826, 21.881], [7.662, 8.94, 22.172], [9.411, 10.352, 21.691], [2.368, 7.479, 16.974], [5.911, 7.826, 21.88], [2.412, 10.353, 21.688], [9.412, 6.347, 23.263], [9.411, 1.105, 23.272], [2.412, 6.348, 23.263], [10.05, 6.309, 19.241], [9.341, 8.329, 18.603], [0.662, 2.249, 23.687], [9.899, 4.442, 18.332], [5.912, 1.101, 23.27], [4.544, 5.944, 12.434], [3.226, 6.579, 14.074], [2.856, 9.327, 17.643], [0.972, 0.589, 16.204], [1.109, 1.201, 19.184], [7.775, 8.635, 19.978], [4.72, 7.756, 14.291], [9.411, 2.574, 21.877], [4.166, 10.305, 23.644], [8.167, 7.643, 17.127], [4.163, 5.052, 23.633], [3.915, 3.883, 19.771], [0.925, 4.174, 19.921], [6.247, 4.431, 17.272], [4.601, 0.219, 17.262], [9.413, 5.101, 21.675], [5.91, 2.573, 21.876], [7.661, 3.688, 22.158], [2.413, 7.827, 21.88], [3.592, 1.152, 18.738], [2.298, 10.09, 19.49], [2.412, 1.103, 23.27], [6.207, 1.32, 17.213], [0.662, 7.493, 23.692], [1.88, 3.161, 14.921], [4.128, 0.344, 15.314], [6.193, 7.467, 15.99], [0.42, 7.777, 17.231], [0.795, 3.228, 17.558], [10.319, 5.992, 13.762], [5.727, 0.77, 13.852], [5.996, 4.344, 13.484], [9.695, 7.108, 15.552], [2.018, 5.649, 15.725], [3.353, 3.74, 17.168], [6.247, 7.501, 12.596], [6.945, 6.214, 14.293], [6.568, 2.665, 14.746], [9.403, 10.198, 18.101], [2.023, 10.313, 14.67], [5.14, 9.697, 12.274], [6.958, 9.291, 14.377], [10.383, 3.916, 14.77], [0.199, 7.814, 12.319]]}, "structure_after_r2SCAN": {"cell_angstrom": [10.5, 10.5, 29.0], "elements": "O Si Si O Si Si O O O O O O O O Si Si O Si O O Si O Si O O O O O O O O O Si Si Si Si O Si O O O O O O O O O Si Si Si O O Si O Si Si Si O O Si O Si O O O O O O O O Si O O O O Hf O Hf Hf O O Hf O O Hf O O O O O O O O O Hf O O O O Hf Hf O Hf Hf Hf O O Hf O Hf O O Hf Hf Hf O Hf O Hf Hf O Hf O O O O O O O O O O O O Hf O O Hf O O Hf Hf O O O O Gd O O O Gd Gd Gd O O Gd O O O Gd O O Gd Gd", "tags": "00111101010010011110101010000111100000111001111110000100010111100000100121211221211121122222111212121221122221222221121211111112212111122221121211111111111111111111", "positions_angstrom": [[3.792, 8.636, 7.695], [7.759, 6.128, 5.962], [9.779, 0.994, 9.365], [4.716, 2.5, 12.311], [0.02, 8.68, 8.985], [0.836, 1.055, 11.861], [2.529, 9.743, 5.766], [3.851, 5.395, 9.867], [0.84, 8.974, 7.569], [9.573, 7.348, 8.987], [9.82, 1.981, 8.097], [0.315, 0.647, 6.077], [0.828, 8.537, 10.33], [5.934, 2.507, 5.671], [5.158, 8.145, 8.436], [3.261, 2.671, 11.644], [8.001, 0.693, 12.913], [3.196, 1.125, 9.101], [2.276, 1.582, 12.357], [5.305, 6.587, 8.054], [8.631, 1.86, 11.966], [7.894, 6.068, 7.573], [3.219, 5.59, 11.352], [7.062, 10.428, 5.625], [2.638, 4.152, 11.82], [6.581, 5.103, 5.513], [7.075, 1.338, 7.823], [5.059, 8.904, 5.388], [7.426, 7.683, 5.553], [5.234, 8.466, 10.027], [0.699, 10.15, 12.581], [6.094, 0.54, 10.229], [7.425, 4.214, 10.573], [0.003, 4.905, 6.1], [1.467, 10.311, 6.85], [2.9, 5.617, 5.895], [6.392, 8.9, 7.693], [5.436, 4.038, 5.979], [2.153, 6.64, 12.02], [6.646, 5.392, 11.305], [6.516, 3.13, 9.716], [0.161, 3.307, 5.947], [8.515, 2.015, 5.774], [7.864, 3.3, 11.967], [0.652, 1.109, 10.256], [8.636, 1.46, 10.41], [3.057, 2.44, 10.036], [8.274, 9.597, 13.46], [6.095, 1.678, 9.057], [7.073, 1.446, 6.205], [10.377, 5.223, 7.699], [4.625, 1.343, 8.403], [3.629, 8.592, 6.059], [8.693, 4.822, 9.731], [6.535, 8.962, 6.054], [9.963, 1.967, 6.477], [4.356, 5.309, 8.318], [10.172, 2.107, 12.483], [9.2, 5.596, 5.379], [2.549, 4.104, 15.345], [3.456, 10.382, 10.133], [4.936, 9.98, 10.668], [9.498, 9.972, 8.968], [1.372, 5.433, 5.427], [4.016, 4.548, 5.308], [2.956, 5.472, 7.52], [5.168, 4.098, 7.594], [2.117, 0.875, 7.924], [9.583, 9.162, 14.293], [3.246, 7.139, 5.487], [9.157, 5.873, 8.552], [8.279, 8.554, 12.198], [3.742, 7.647, 23.269], [0.496, 8.672, 19.558], [0.244, 10.461, 23.224], [4.224, 5.19, 17.883], [2.171, 6.356, 18.322], [0.244, 3.841, 21.734], [3.744, 9.093, 21.747], [1.816, 8.074, 14.586], [5.496, 5.256, 21.253], [1.931, 2.973, 18.585], [3.828, 4.626, 14.459], [3.623, 9.186, 19.678], [3.743, 3.84, 21.737], [8.236, 3.084, 18.223], [9.014, 5.04, 16.222], [5.496, 10.506, 21.263], [0.243, 5.206, 23.209], [7.241, 10.46, 23.224], [7.246, 5.207, 23.21], [1.994, 5.255, 21.254], [3.732, 6.592, 16.276], [5.307, 9.278, 17.359], [0.975, 6.467, 19.781], [7.241, 2.403, 23.265], [5.242, 6.734, 18.559], [7.241, 7.647, 23.268], [8.806, 2.308, 15.726], [5.492, 6.502, 22.839], [6.988, 2.999, 16.49], [3.741, 2.401, 23.268], [0.244, 9.094, 21.75], [9.798, 1.435, 17.264], [5.468, 8.506, 19.173], [1.994, 2.726, 21.452], [8.994, 7.98, 21.458], [7.243, 9.094, 21.748], [8.992, 10.506, 21.268], [1.839, 7.52, 16.594], [5.492, 7.98, 21.456], [1.993, 10.507, 21.265], [8.993, 6.501, 22.84], [8.992, 1.259, 22.848], [1.993, 6.502, 22.839], [9.691, 6.42, 18.924], [8.957, 8.385, 18.319], [0.243, 2.403, 23.264], [9.501, 4.557, 18.069], [5.493, 1.255, 22.846], [4.441, 6.006, 12.35], [3.153, 6.6, 13.997], [2.435, 9.343, 17.242], [0.719, 0.739, 16.226], [0.684, 1.352, 18.977], [7.357, 8.769, 19.632], [4.573, 7.879, 14.104], [8.992, 2.728, 21.454], [3.747, 10.459, 23.221], [7.723, 7.658, 17.015], [3.744, 5.206, 23.21], [3.514, 4.013, 19.43], [0.532, 4.301, 19.585], [5.84, 4.59, 16.948], [4.252, 0.392, 17.012], [8.994, 5.255, 21.252], [5.491, 2.727, 21.453], [7.242, 3.842, 21.735], [1.994, 7.981, 21.457], [3.132, 1.253, 18.428], [1.867, 10.201, 19.066], [1.993, 1.257, 22.847], [5.822, 1.512, 16.937], [0.243, 7.647, 23.268], [1.662, 2.978, 14.656], [3.833, 0.441, 15.1], [5.776, 7.502, 15.953], [-0.069, 7.774, 16.825], [0.396, 3.375, 17.253], [9.962, 5.973, 13.543], [5.593, 0.824, 13.807], [5.873, 4.417, 13.313], [8.966, 7.053, 15.176], [1.61, 5.488, 15.357], [2.999, 3.742, 16.891], [6.169, 7.632, 12.481], [6.822, 6.331, 14.25], [6.433, 2.768, 14.569], [9.027, 10.241, 17.806], [1.69, 10.384, 14.634], [5.079, 9.763, 12.228], [6.887, 9.362, 14.291], [10.186, 3.958, 14.601], [0.192, 7.878, 12.332]]}, "run_times": ["melt and quench of 2 cells with the learned potential PET-MAD, 64 runs (164 atoms): 2,354 to 4,982 s each on 4 vCPUs (AMD EPYC, Intel Xeon).", "r²SCAN relaxation in VASP, 128 runs (164 atoms): 1,077 to 14,718 s each on 16 vCPUs (AMD EPYC, Intel Xeon).", "HSE06 single point in VASP, 4 runs (164 atoms): 1,086 to 1,858 s each on 16 vCPUs (AMD EPYC)."]}